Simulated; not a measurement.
{"series": "Ions by the loss of X from Sb(SMe)X2, in the gas", "what_changes": "the ligand X", "about": "These values are gathered from the members' own records, and the series may have further members that aren't given here. A pair of members is compared in the methods that have both. The methods disagree on it if two put it in opposite orders, each by more than any stated margin, and it's otherwise too close to tell if one is within that margin. Signs are counted likewise. A percentage is null where the mean size is within the margin. Agreement between methods doesn't show that they're right.", "quantities": [{"quantity": "the threshold at 0 K of dissociative attachment, with the electron on what is lost, in eV", "methods_and_checks": ["A threshold is the least energy that an electron has to bring for the parts at rest, with no barrier or resonance calculated, and a negative one means that the step gives out energy. Single points in PySCF, in a triple-zeta basis with diffuse functions (quadruple zeta for CCSD(T)), on ωB97X-D3(BJ) structures, with a shared spin–orbit shift and, unless the value is vertical, zero-point energy. A member may never have been made. Each ion has the lowest form that any start reached. Other isomers weren't searched for, and may lie lower. Thresholds of attachment aren't checked against measurements."], "members": [{"member": "e⁻ + SbH2(SMe) → SbH(SMe) + H⁻ (X = H)", "ωB97M-V": 1.89, "PBE0-D3(BJ)": 1.97, "r²SCAN-D4": 1.88, "B2GP-PLYP-D3(BJ)": 2.06, "CCSD(T)": 1.93}, {"member": "e⁻ + SbMe2(SMe) → SbMe(SMe) + CH3⁻ (X = Me)", "ωB97M-V": 2.35, "PBE0-D3(BJ)": 2.42, "r²SCAN-D4": 2.29, "B2GP-PLYP-D3(BJ)": 2.38, "CCSD(T)": 2.35}, {"member": "e⁻ + SbCl2(SMe) → SbCl(SMe) + Cl⁻ (X = Cl)", "ωB97M-V": -0.2, "PBE0-D3(BJ)": -0.14, "r²SCAN-D4": -0.18, "B2GP-PLYP-D3(BJ)": -0.15, "CCSD(T)": -0.14}], "agreement": {"margin": 0.05, "all methods": {"on_each_member's_sign": {"agree": 3, "disagree": 0}, "on_each_pair's_order": {"agree": 3, "disagree": 0}}, "PBE0-D3(BJ) against ωB97M-V": {"on_each_member's_sign": {"agree": 3, "disagree": 0}, "on_each_pair's_order": {"agree": 3, "disagree": 0}, "mean_difference": 0.07, "mean_absolute_difference_as_percent_of_the_mean_size": 4.7, "mean_absolute_difference_in_changes_between_members_as_percent_of_their_mean_size": 0.8}, "r²SCAN-D4 against ωB97M-V": {"on_each_member's_sign": {"agree": 3, "disagree": 0}, "on_each_pair's_order": {"agree": 3, "disagree": 0}, "mean_difference": -0.0167, "mean_absolute_difference_as_percent_of_the_mean_size": 2.0, "mean_absolute_difference_in_changes_between_members_as_percent_of_their_mean_size": 3.1}, "B2GP-PLYP-D3(BJ) against ωB97M-V": {"on_each_member's_sign": {"agree": 3, "disagree": 0}, "on_each_pair's_order": {"agree": 3, "disagree": 0}, "mean_difference": 0.0833, "mean_absolute_difference_as_percent_of_the_mean_size": 5.6, "mean_absolute_difference_in_changes_between_members_as_percent_of_their_mean_size": 5.5}, "CCSD(T) against ωB97M-V": {"on_each_member's_sign": {"agree": 3, "disagree": 0}, "on_each_pair's_order": {"agree": 3, "disagree": 0}, "mean_difference": 0.0333, "mean_absolute_difference_as_percent_of_the_mean_size": 2.3, "mean_absolute_difference_in_changes_between_members_as_percent_of_their_mean_size": 2.4}}}, {"quantity": "the threshold at 0 K of dissociative ionisation, in eV", "methods_and_checks": ["A threshold is the least energy that an electron has to bring for the parts at rest, with no barrier or resonance calculated, and a negative one means that the step gives out energy. Single points in PySCF, in a triple-zeta basis with diffuse functions (quadruple zeta for CCSD(T)), on ωB97X-D3(BJ) structures, with a shared spin–orbit shift and, unless the value is vertical, zero-point energy. A member may never have been made. Each ion has the lowest form that any start reached. Other isomers weren't searched for, and may lie lower. The check that follows covers only the members that are marked as within it. On 16 measured thresholds of dissociative ionisation (of halomethanes, three hydrides and three carbonyls), ωB97M-V is off by a mean of 0.25 eV (2.1%), which passes the limit of 3% that was set beforehand, as do its trends."], "members": [{"member": "e⁻ + SbH2(SMe) → SbH(SMe)⁺ + H + 2 e⁻ (X = H)", "ωB97M-V": 10.1, "PBE0-D3(BJ)": 9.99, "r²SCAN-D4": 10.01, "B2GP-PLYP-D3(BJ)": 9.92, "CCSD(T)": 10.04}, {"member": "e⁻ + SbMe2(SMe) → SbMe(SMe)⁺ + CH3 + 2 e⁻ (X = Me)", "ωB97M-V": 9.44, "PBE0-D3(BJ)": 9.35, "r²SCAN-D4": 9.19, "B2GP-PLYP-D3(BJ)": 9.29, "CCSD(T)": 9.4}, {"member": "e⁻ + SbCl2(SMe) → SbCl(SMe)⁺ + Cl + 2 e⁻ (X = Cl)", "ωB97M-V": 10.88, "PBE0-D3(BJ)": 10.84, "r²SCAN-D4": 10.83, "B2GP-PLYP-D3(BJ)": 10.75, "CCSD(T)": 10.81}], "agreement": {"margin": 0.05, "all methods": {"on_each_member's_sign": {"agree": 3, "disagree": 0}, "on_each_pair's_order": {"agree": 3, "disagree": 0}}, "PBE0-D3(BJ) against ωB97M-V": {"on_each_member's_sign": {"agree": 3, "disagree": 0}, "on_each_pair's_order": {"agree": 3, "disagree": 0}, "mean_difference": -0.08, "mean_absolute_difference_as_percent_of_the_mean_size": 0.8, "mean_absolute_difference_in_changes_between_members_as_percent_of_their_mean_size": 4.9}, "r²SCAN-D4 against ωB97M-V": {"on_each_member's_sign": {"agree": 3, "disagree": 0}, "on_each_pair's_order": {"agree": 3, "disagree": 0}, "mean_difference": -0.13, "mean_absolute_difference_as_percent_of_the_mean_size": 1.3, "mean_absolute_difference_in_changes_between_members_as_percent_of_their_mean_size": 13.9}, "B2GP-PLYP-D3(BJ) against ωB97M-V": {"on_each_member's_sign": {"agree": 3, "disagree": 0}, "on_each_pair's_order": {"agree": 3, "disagree": 0}, "mean_difference": -0.153, "mean_absolute_difference_as_percent_of_the_mean_size": 1.5, "mean_absolute_difference_in_changes_between_members_as_percent_of_their_mean_size": 3.5}, "CCSD(T) against ωB97M-V": {"on_each_member's_sign": {"agree": 3, "disagree": 0}, "on_each_pair's_order": {"agree": 3, "disagree": 0}, "mean_difference": -0.0567, "mean_absolute_difference_as_percent_of_the_mean_size": 0.6, "mean_absolute_difference_in_changes_between_members_as_percent_of_their_mean_size": 2.1}}}, {"quantity": "the threshold at 0 K of dissociative attachment, with the electron on what remains, in eV", "methods_and_checks": ["A threshold is the least energy that an electron has to bring for the parts at rest, with no barrier or resonance calculated, and a negative one means that the step gives out energy. Single points in PySCF, in a triple-zeta basis with diffuse functions (quadruple zeta for CCSD(T)), on ωB97X-D3(BJ) structures, with a shared spin–orbit shift and, unless the value is vertical, zero-point energy. A member may never have been made. Each ion has the lowest form that any start reached. Other isomers weren't searched for, and may lie lower. Thresholds of attachment aren't checked against measurements."], "members": [{"member": "e⁻ + SbH2(SMe) → SbH(SMe)⁻ + H (X = H)", "ωB97M-V": 1.16, "PBE0-D3(BJ)": 1.12, "r²SCAN-D4": 1.15, "B2GP-PLYP-D3(BJ)": 1.13, "CCSD(T)": 1.13}, {"member": "e⁻ + SbMe2(SMe) → SbMe(SMe)⁻ + CH3 (X = Me)", "ωB97M-V": 1.11, "PBE0-D3(BJ)": 1.12, "r²SCAN-D4": 0.96, "B2GP-PLYP-D3(BJ)": 1.08, "CCSD(T)": 1.05}, {"member": "e⁻ + SbCl2(SMe) → SbCl(SMe)⁻ + Cl (X = Cl)", "ωB97M-V": 1.51, "PBE0-D3(BJ)": 1.58, "r²SCAN-D4": 1.62, "B2GP-PLYP-D3(BJ)": 1.53, "CCSD(T)": 1.48}], "agreement": {"margin": 0.05, "all methods": {"on_each_member's_sign": {"agree": 3, "disagree": 0}, "on_each_pair's_order": {"agree": 2, "disagree": 0, "too_close_to_tell": 1}}, "PBE0-D3(BJ) against ωB97M-V": {"on_each_member's_sign": {"agree": 3, "disagree": 0}, "on_each_pair's_order": {"agree": 2, "disagree": 0, "too_close_to_tell": 1}, "mean_difference": 0.0133, "mean_absolute_difference_as_percent_of_the_mean_size": 3.2, "mean_absolute_difference_in_changes_between_members_as_percent_of_their_mean_size": 27.5}, "r²SCAN-D4 against ωB97M-V": {"on_each_member's_sign": {"agree": 3, "disagree": 0}, "on_each_pair's_order": {"agree": 2, "disagree": 0, "too_close_to_tell": 1}, "mean_difference": -0.0167, "mean_absolute_difference_as_percent_of_the_mean_size": 7.1, "mean_absolute_difference_in_changes_between_members_as_percent_of_their_mean_size": 65.0}, "B2GP-PLYP-D3(BJ) against ωB97M-V": {"on_each_member's_sign": {"agree": 3, "disagree": 0}, "on_each_pair's_order": {"agree": 2, "disagree": 0, "too_close_to_tell": 1}, "mean_difference": -0.0133, "mean_absolute_difference_as_percent_of_the_mean_size": 2.1, "mean_absolute_difference_in_changes_between_members_as_percent_of_their_mean_size": 12.5}, "CCSD(T) against ωB97M-V": {"on_each_member's_sign": {"agree": 3, "disagree": 0}, "on_each_pair's_order": {"agree": 2, "disagree": 0, "too_close_to_tell": 1}, "mean_difference": -0.04, "mean_absolute_difference_as_percent_of_the_mean_size": 3.2, "mean_absolute_difference_in_changes_between_members_as_percent_of_their_mean_size": 7.5}}}]}